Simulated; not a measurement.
{"formula": "Sc4GeN3", "space_group": "P6_3/mmc", "property": "Bader charges", "method": {"name": "r²SCAN, with Bader's analysis of the density", "program": "our DFT code", "known_error": "In our tests on over 100 crystals, our DFT code's and VASP's mean charges of an element differed by 0.01 e in the median, and by about 0.3 e at most, in perchlorates, where our DFT code's match a calculation with all the electrons."}, "notes": ["Sites are numbered by element in the order of the structure's list, and are given only where an element's atoms differ by 0.05 e or more.", "A Bader charge is not an oxidation state: in a salt it's usually smaller, and in an alloy it also counts how the atoms share the space.", "Our own script averages the atoms' charges, and gives any maximum of the density on a bond between two like atoms of a non-metal or metalloid to those atoms.", "Electrons between the atoms, as in an electride, count as an atom's unless the density has a maximum there."], "values": {"mean_charges_e": {"Sc": 1.75, "Ge": -1.23, "N": -1.93}, "charges_of_unlike_sites_e": {"Sc1": 1.68, "Sc2": 1.82}, "mean_basin_volumes_Å3": {"Sc": 9.4, "Ge": 25.8, "N": 14.3}}, "structure": {"cell": {"a": 3.212, "c": 23.861}, "sites": [["Sc", "4e", 0, 0, 0.1584], ["Sc", "4f", "1/3", "2/3", 0.0528], ["Ge", "2c", "1/3", "2/3", 0.25], ["N", "2a", 0, 0, 0], ["N", "4f", "1/3", "2/3", 0.6106]], "relaxed_in": "r²SCAN", "starting_structure": "a calculated one from the Open Quantum Materials Database"}, "ground_state": {"method": "r²SCAN", "program": "our DFT code", "energy_above_hull_meV_per_atom": 31, "magnetic_order": "none"}, "run_times": {"this_property": ["Our DFT code, r²SCAN single point with Bader charges (16 atoms, 675 k-points): 29 s on 4 vCPUs (Intel Xeon)."]}}